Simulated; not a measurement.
{"formula": "Ba2PCl", "space_group": "R-3m", "property": "infrared spectrum", "method": {"name": "r²SCAN+rVV10, from the harmonic vibrations at Γ and the Born charges, with the response to a field in r²SCAN", "program": "dft", "known_error": "In our tests of r²SCAN on 200 measured infrared and Raman lines of 41 crystals, half of the frequencies were within 1.6% and nine in ten within 7%, soft ones worst, but no intensity was compared with a measurement."}, "notes": ["By symmetry, the optical modes are A1g + Eg, seen in Raman spectra alone; and 2A2u + 2Eu, seen in infrared spectra alone.", "Only a few kinds of bond are examined in naming a mode's motion, so it may also stretch others.", "The lines are at their harmonic, transverse frequencies. Stability away from Γ wasn't calculated. Intensities are areas, averaged over directions and for a mole of the formula as it's written. A relative one has the largest as 100, and is null where symmetry forbids the line. Brackets give the direction of the field that is absorbed. Only the main shares of the kinetic energy are given.", "The remaining notes are on the crystal's structure and ground state.", "The gap in r²SCAN+rVV10 is typically 20 to 30% too narrow, by our tests."], "structure": {"cell": {"a": 4.644, "c": 22.351}, "sites": [["Ba", "6c", 0, 0, 0.2579], ["P", "3a", 0, 0, 0], ["Cl", "3b", 0, 0, 0.5]], "relaxed_in": "r²SCAN+rVV10", "starting_structure": "a measured one from the Crystallography Open Database"}, "values": {"infrared_active_lines": 4, "strongest_line_cm-1": 181, "its_intensity_km_per_mol": 892, "total_intensity_km_per_mol": 1515, "highest_polar_longitudinal_frequency_cm-1": 263, "lines": [{"frequency_cm-1": 76, "symmetry": "Eg", "relative_intensity": null, "raman_active": true, "kinetic_energy": "Ba 100%"}, {"frequency_cm-1": 101, "symmetry": "Eu (⊥ c)", "relative_intensity": 35, "raman_active": false, "kinetic_energy": "Cl 87%", "motion": "stretches Ba–Cl"}, {"frequency_cm-1": 121, "symmetry": "A2u (∥ c)", "relative_intensity": 21, "raman_active": false, "kinetic_energy": "Cl 83%", "motion": "stretches Ba–Cl"}, {"frequency_cm-1": 125, "symmetry": "A1g", "relative_intensity": null, "raman_active": true, "kinetic_energy": "Ba 100%"}, {"frequency_cm-1": 181, "symmetry": "Eu (⊥ c)", "relative_intensity": 100, "raman_active": false, "kinetic_energy": "P 91%", "motion": "stretches Ba–P"}, {"frequency_cm-1": 226, "symmetry": "A2u (∥ c)", "relative_intensity": 14, "raman_active": false, "kinetic_energy": "P 89%", "motion": "stretches Ba–P"}]}, "ground_state": {"method": "r²SCAN+rVV10", "program": "dft", "energy_above_hull_meV_per_atom": 0, "magnetic_order": "none"}, "notes_on_the_results": {"notes": ["The Born charges, as means over directions and each element's atoms, are 2.45 for Ba, −3.22 for P and −1.68 for Cl. A line's dipole needn't follow from the mean Born charges, since their principal values run from −3.70 to −2.26 for P."]}, "run_times": {"this_property": ["r²SCAN+rVV10 finite-difference Γ-point phonons with their ground state (4 atoms, 196 k-points): 11 s on 16 vCPUs (AMD EPYC).", "r²SCAN DFPT permittivity and Born charges with their ground state (4 atoms, 196 k-points, further k-points of its own for the field's response): 16 s on 4 vCPUs (AMD EPYC).", "Together these used 4.0 vCPU-minutes."]}}